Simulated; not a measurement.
{"step": "SiH3CH3* → SiH2CH3* + H*", "covered_by": "O*, 15 in the cell, or 12.1 a nm²", "face": "tetragonal MoSi₂(112)", "about": "Part of a network of reactions for the thermal atomic layer deposition of MoSi2 on itself. The slab was cut from the crystal at rev-vdW-DF2's lattice (a = 3.215, c = 7.867 Å), and is 8.3 Å thick, with its lowest 57% of atoms held and Si outermost. In rev-vdW-DF2 it had the lowest surface energy of 19 endings of 9 low-index faces that aren't polar, each in its smallest cell, at chemical potentials midway between those of the film's equilibria with its two neighbouring solids. In rev-vdW-DF2's tests of this slab with Cl, CO and an adatom, a finer k-mesh than the energies' moved an energy of adsorption by up to 0.02 eV (1.8%), a wider cell (where the site was the same) by 0.03 eV (2.3%), and more held layers by 0.09 eV (7.4%), where the percentages are of those energies' mean size. Its outer atoms shift off their symmetric places, in patterns that lie within 0.02 eV a cell of one another. The film is taken to be this form of the crystal, though it may grow in another, or be amorphous.", "method": "Plane-wave PAW DFT in our DFT code. rev-vdW-DF2 made the structures and vibrations, from starts that learned potentials proposed, and r²SCAN+rVV10, optB88-vdW and RPBE are single points on those structures. optB88-vdW is close kin to rev-vdW-DF2, so their agreement shows little. RPBE has no dispersion, so it binds large fragments too weakly, to the slab and to each other. A star marks what is adsorbed. Energies are electronic, with no zero-point energy unless they say so. PET-MAD ran with D3 dispersion. The slab is Mo24Si60, with its lowest 48 atoms held, in a cell of 1.24 nm² by 27.5 Å, with a dipole correction. Its k-mesh is 2×2 shifted for structures and 3×3 for energies, which are extrapolated from a Gaussian smearing of 0.2 eV. Each energy had a search for lower electronic states. rev-vdW-DF2's also tested for a magnet, and the other methods have spin only where it found one. In a bond or a structure the slab's atoms are marked (s) and the layer's (l), and z is from the slab's highest atom under the layer alone. Atoms count as bonded within 1.22 times the sum of their covalent radii plus 0.1 Å, and hollows of different stacking aren't told apart. Wavenumbers are with the slab held still, so by the reduced mass the stretch of a bond to one of its atoms is too low, by up to about half where that atom is much the lighter. The layer is held still too, so the stretch of a heavy atom's bond to one of its light atoms can be several times too low. The layer's copies are spectators, and whatever the equation names is added to them. Every structure has that same count, which stay whole on the slab but are arranged anew, and its energy is taken against the layer alone, as its own search arranged it, which needn't be the lowest way. What is added can squeeze the spectators into the rest of a small cell, which can cost more than on a wide face at this coverage. Only a metal atom that is added, bare or in a complex, may bond to spectators, and not if one of its ligands is their like. Any other bond to one counts as another species, and so as another step. Whether such a layer would form, or last at a process's temperature, isn't tested here. Each reactant and product is at its lowest found, in a cell of its own with the whole layer. But SiH3CH3* was sought by landing the free molecule, so a lower form may lie behind a barrier. A path may pass through such a form, and the values still count from the given one.", "the_layer_alone_in_rev-vdW-DF2": {"copies_by_their_bonds": {"O to 2 Si": 9, "O to 1 Mo and 2 Si": 6}, "it_rebuilds_the_face": "It moves atoms of the slab by up to about 1.5 Å."}, "search": "The learned potential PET-MAD began 18 scans and 40 guesses with the bonds half made, tried tops in 112 further arrangements of the spectators, and refined the lowest. DFT tried 1 of its lowest paths, and a lower one may exist. Moves between sites, of the spectators too, are taken to be faster than the step.", "known_errors": ["Against 15 barriers of small molecules on Ru, Rh, Ir and NiAl, derived from measurements (three are those of functionals that match molecular beams, one of them RPBE), the mean absolute error was 0.41 eV (46% of the mean size) in rev-vdW-DF2, 0.50 (55%) in r²SCAN+rVV10, 0.35 (39%) in optB88-vdW and 0.16 (18%) in RPBE. On average rev-vdW-DF2 put the 7 from the gas 0.56 eV (77%) too low, the 5 splittings on the surface 0.29 eV (31%) too low and the 3 recombinations 0.28 eV (22%) too high. In rev-vdW-DF2, 29 differences between them of over 0.2 eV (0.87 on average) were 58% off, and 86% had the right sign. So rev-vdW-DF2 missed our pass mark (0.2 eV and 25%, with differences under 50% off and 85% right in sign). RPBE met it. Trends between faces are barely tested. No measured case had a halogen, a precursor or a large ligand, or was on Mo or a silicide.", "That check is of clean faces. Among spectators only two values were checked, water's binding among O on Ru and CO's barrier to burning among O on Rh (with 0.44 of a layer, against the measured 0.5), and the mean absolute error was 0.18 eV (20% of the mean size) in rev-vdW-DF2, 0.33 (37%) in r²SCAN+rVV10, 0.18 (21%) in optB88-vdW and 0.27 (30%) in RPBE. These are too few for a pass.", "A lower arrangement may exist. A fragment that is no step's reactant has seldom had such a start.", "Of 161 random states and tops on covered faces, a search twice as long from another seed found one lower by over 0.1 eV for 29 (18%), by 1.12 eV at most, and only a higher one for 25. It found one for 1 of the 2 that had none.", "In 14 random cases with no spin in the narrower cells, VASP's r²SCAN+rVV10 gave the saddles' heights over their two ends within 0.008 eV of this program's on average (1.0% of their mean size), and 0.04 eV at worst."], "outcome": "The top is a saddle that was converged on DFT's forces, with a negative curvature along its mode. DFT relaxations from its two sides gave the structures before and after it. Those could stop at 0.05 eV/Å, so either may be a shelf and no true minimum.", "top_above_the_reactants_eV": {"covered": {"rev-vdW-DF2": 1.41, "r²SCAN+rVV10": 1.55, "optB88-vdW": 1.4, "RPBE": 1.51, "range": "0.15 eV, 10% of their mean size (0.15 eV without RPBE)"}, "clean": {"rev-vdW-DF2": 0.37, "r²SCAN+rVV10": 0.36, "optB88-vdW": 0.45, "RPBE": 0.51}}, "top_above_the_free_molecule_eV": {"covered": {"rev-vdW-DF2": 0.78, "r²SCAN+rVV10": 0.9, "optB88-vdW": 0.67, "RPBE": 1.44, "range": "0.77 eV, 81% of their mean size (0.23 eV without RPBE)", "signs": "agree"}, "clean": {"rev-vdW-DF2": 0.05, "r²SCAN+rVV10": 0.05, "optB88-vdW": 0.07, "RPBE": 0.65}}, "top_above_the_products_eV": {"covered": {"rev-vdW-DF2": 1.41, "r²SCAN+rVV10": 1.69, "optB88-vdW": 1.27, "RPBE": 1.41, "range": "0.42 eV, 29% of their mean size (0.42 eV without RPBE)"}, "clean": {"rev-vdW-DF2": 1.44, "r²SCAN+rVV10": 1.6, "optB88-vdW": 1.51, "RPBE": 1.6}}, "reaction_energy_eV": {"covered": {"rev-vdW-DF2": 0.0, "r²SCAN+rVV10": -0.14, "optB88-vdW": 0.12, "RPBE": 0.1, "range": "0.26 eV, of values near zero (0.26 eV without RPBE)", "signs": "differ"}, "clean": {"rev-vdW-DF2": -1.07, "r²SCAN+rVV10": -1.24, "optB88-vdW": -1.06, "RPBE": -1.1}}, "rise_of_the_top_from_the_clean_face_eV": {"rev-vdW-DF2": 0.73, "r²SCAN+rVV10": 0.85, "optB88-vdW": 0.6, "RPBE": 0.8, "range": "0.25 eV, 34% of their mean size (0.25 eV without RPBE)", "signs": "agree"}, "rates": {"about": "By transition-state theory, at kT/h over the highest in free energy of the top and the two sides, with no tunnelling, diffusion or count of equivalent paths. Where two fragments meet, a constant is per site, and is to be multiplied by both coverages. The adsorbate's atoms vibrate harmonically on a rigid slab, with imaginary modes and those under 50 cm⁻¹ raised to that, which understates the entropy of what is loosely bound. They leave out the layer's own vibrations and the entropy of its arrangements.", "°C": [200, 300, 400], "forward": {"rev-vdW-DF2_zero_point_change_to_the_top_eV": -0.09, "rev-vdW-DF2_prefactor_over_the_top_at_300_°C_per_s": "3.1e+12", "log10_rate_constant_per_s": {"rev-vdW-DF2": [-1.7, 0.8, 2.6], "r²SCAN+rVV10": [-3.1, -0.4, 1.6], "optB88-vdW": [-1.5, 1.0, 2.7], "RPBE": [-2.7, 0.0, 1.9], "range": [1.6, 1.4, 1.1], "range_without_RPBE": [1.6, 1.4, 1.1]}}, "backward": {"rev-vdW-DF2_zero_point_change_to_the_top_eV": -0.06, "rev-vdW-DF2_prefactor_over_the_top_at_300_°C_per_s": "1.2e+13", "log10_rate_constant_per_s": {"rev-vdW-DF2": [-1.3, 1.3, 3.1], "r²SCAN+rVV10": [-4.3, -1.2, 1.0], "optB88-vdW": [0.1, 2.5, 4.1], "RPBE": [-1.3, 1.3, 3.1], "range": [4.4, 3.7, 3.1], "range_without_RPBE": [4.4, 3.7, 3.1]}}, "from_the_gas": {"about": "Of an ideal gas that is trapped at every collision, and then either leaves or takes this step, on 15 sites a nm². It assumes a free way to where the path begins, which may be a ready hole in the layer, so the real chance may be orders of magnitude lower.", "collisions_per_site_and_s_at_10_Pa": [12000.0, 11000.0, 10000.0], "log10_chance_per_collision_if_the_way_in_is_free": {"rev-vdW-DF2": [-11.4, -9.8, -8.7], "r²SCAN+rVV10": [-12.6, -10.9, -9.6], "optB88-vdW": [-10.2, -8.8, -7.9], "RPBE": [-18.4, -15.6, -13.7], "range": [8.2, 6.8, 5.8], "range_without_RPBE": [2.4, 2.1, 1.7]}}}, "in_rev-vdW-DF2": {"apart": {"SiH3CH3*": "H to 1 Si", "SiH2CH3*": "Si to 1 Si", "H*": "H to 1 Mo and 1 Si"}, "along_the_path": {"before": {"eV_against_the_top_on_the_structures_mesh": -1.18, "parting_Si5–H7_Å": 1.53, "bonded": "no bond to the slab"}, "top": {"eV_against_the_top_on_the_structures_mesh": 0.0, "parting_Si5–H7_Å": 1.85, "bonded": "Si to 1 Si; H to 1 Si"}, "after": {"eV_against_the_top_on_the_structures_mesh": -0.8, "parting_Si5–H7_Å": 2.97, "bonded": "Si to 1 Si; H to 1 Si"}}, "at_the_top": {"bonds_to_the_slab_Å": {"Si5–Si(s)": [2.81], "H7–Si(s)": [1.62]}, "own_bonds_Å": {"C1–H2": 1.1, "C1–H3": 1.1, "C1–H4": 1.1, "C1–Si5": 1.87, "Si5–H6": 1.51, "Si5–H7": 1.85, "Si5–H8": 1.49}, "bader_charge_e": -0.23, "bader_charges_e": {"C1": -0.73, "H2": 0.03, "H3": 0.03, "H4": 0.04, "Si5": 2.23, "H6": -0.61, "H7": -0.6, "H8": -0.62}, "work_function_eV": {"the_layer_alone": 5.82, "with_it": 5.33}, "wavenumbers_cm-1": "491i 52 78 108 125 177 192 472 588 611 683 803 819 851 938 1237 1394 1406 1461 2025 2168 2952 3021 3042", "to_the_nearest_spectators_Å": ["H7–O(l) 2.51", "H7–O(l) 2.75", "Si5–O(l) 3.26"], "structure_Å": "C1 0.00 0.00 3.22; H2 -0.11 0.38 4.25; H3 0.14 -1.09 3.27; H4 0.90 0.45 2.79; Si5 -1.53 0.45 2.24; H6 -1.75 1.95 2.28; H7 -1.37 -1.04 1.16; H8 -2.80 -0.14 2.74; Si(s) -0.69 1.67 -0.15; Si(s) -1.59 -1.69 -0.31; O(l) -3.35 -1.53 -0.31; O(l) -1.71 -3.42 -0.17; O(l) 0.76 2.08 0.58"}}, "notes": ["SiH3CH3* is bound differently on the clean face (no bond to the slab), so the two faces' values are of unlike states."], "notes_on_the_results": {"doubts": ["SiH3CH3*, with the layer, moves an atom of the slab by about 1.45 Å, so it doesn't simply lie on the face as that was cut.", "SiH2CH3*, with the layer, moves an atom of the slab by about 1.47 Å, so it doesn't simply lie on the face as that was cut.", "H*, with the layer, moves an atom of the slab by about 1.48 Å, so it doesn't simply lie on the face as that was cut.", "The top, with the layer, moves an atom of the slab by about 1.47 Å, so it doesn't simply lie on the face as that was cut."]}, "run_times": ["a search for a fragment's layers with the learned potential PET-MAD (105 atoms): 2,355 s on 16 vCPUs (AMD EPYC).", "anneals by molecular dynamics, and relaxations with a learned potential, and not DFT (99 atoms): 109 s on one shared H100.", "relaxations with a learned potential, and not DFT (99 atoms): 1 s on one shared H100.", "rev-vdW-DF2 relaxation of a slab in our DFT code, 5 runs (99 atoms): 56 to 125 s each on 16 vCPUs (AMD EPYC).", "rev-vdW-DF2 single point on a slab in our DFT code, with a search for lower electronic states, 4 runs (99 to 107 atoms): 34 to 588 s each on 16 vCPUs (AMD EPYC).", "a search for a fragment's poses with the learned potential PET-MAD (92 atoms): 334 s on 16 vCPUs (AMD EPYC).", "a search for a step's saddles with the learned potential PET-MAD, 2 runs (92 to 107 atoms): 2,032 to 2,228 s each on 16 vCPUs (AMD EPYC).", "a search for a fragment's poses among spectators with the learned potential PET-MAD (107 atoms): 1,254 s on 16 vCPUs (Intel Xeon).", "rev-vdW-DF2 search for a saddle and its ends in our DFT code, with the learned potential PET-MAD choosing the steps (107 atoms): 581 s on 16 vCPUs (Intel Xeon).", "r²SCAN+rVV10 single point on a slab in our DFT code, with a search for lower electronic states, 2 runs (99 to 107 atoms): 184 to 324 s each on 16 vCPUs (AMD EPYC, Intel Xeon).", "optB88-vdW single point on a slab in our DFT code, with a search for lower electronic states, 2 runs (99 to 107 atoms): 44 to 73 s each on 16 vCPUs (AMD EPYC).", "RPBE single point on a slab in our DFT code, with a search for lower electronic states, 2 runs (99 to 107 atoms): 50 to 58 s each on 16 vCPUs (AMD EPYC).", "rev-vdW-DF2 force constants of an adsorbate by finite differences in our DFT code, 2 runs (107 atoms): 527 to 772 s each on 16 vCPUs (AMD EPYC, Intel Xeon)."]}